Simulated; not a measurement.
{"formula": "NaNpO2(OH)2", "space_group": "P2_12_12_1", "property": "effective masses", "method": {"name": "r²SCAN without spin–orbit coupling or phonons, as the bare bands' conductivity masses, averaged over each edge's carriers at 300 K", "program": "The DFT code and BoltzTraP2 26.3.1"}, "notes": ["A carrier's mass is the harmonic mean over directions.", "The distance to the next band is the least at one k-point, among the states within 0.1 eV of the edge.", "A density-of-states mass is that of one band with both spins which would hold as many carriers.", "The moments are held in their order, which a real crystal may have lost at 300 K. Another order, even of nearly the same energy, can halve or double a heavy mass.", "Values are capped at 50 mₑ. A heavier mass is only rough, and the interpolation's noise can make it far too light.", "In reality an actinide's 5f bands are much changed by spin–orbit coupling and by correlation, which are left out, so the figures for any edge that is made of them are only a rough guide.", "Coordinates of k are in the reciprocal axes of the conventional cell.", "The remaining notes are on the crystal's structure and ground state.", "A partly filled 5f shell has several states in r²SCAN, and a calculation can end in one that is up to 0.1 eV per atom above the lowest, with another gap and another ranking of the magnetic orders.", "The ground state's moments on neptunium are the spins alone, without the orbital moments that spin–orbit coupling brings. The real moments on neptunium, and their order, may be quite different, or they may vanish.", "r²SCAN puts the filled 5f levels of neptunium too high and the empty ones too low, so the real gap may be much wider than r²SCAN's, as it was by 1.5 to 2 eV in our tests of three dioxides.", "With spin–orbit coupling a gap in r²SCAN is usually too narrow, so it needn't be nearer the real one than the gap without.", "r²SCAN can choose the wrong magnetic order, or give one to a crystal that really has none."], "caution": "Some of these results are doubtful; see the notes after them.", "structure": {"cell": {"a": 6.079, "b": 7.58, "c": 7.794}, "sites": [["Na", "4a", 0.0422, 0.0616, 0.1747], ["Np", "4a", 0.0282, 0.2355, 0.6816], ["O", "4a", 0.0488, 0.9321, 0.5871], ["O", "4a", 0.1133, 0.5372, 0.6032], ["O", "4a", 0.1925, 0.798, 0.278], ["O", "4a", 0.26, 0.7706, 0.904], ["H", "4a", 0.1135, 0.8883, 0.481], ["H", "4a", 0.2566, 0.5583, 0.5516]], "relaxed_in": "r²SCAN", "starting_structure": "a measured one from the Crystallography Open Database"}, "values": {"electron_mass_mₑ": "over 50", "electron_masses_by_direction_mₑ": {"along c": "over 50", "along a": "over 50", "along b": "over 50"}, "electron_density_of_states_mass_mₑ": 14, "effective_density_of_conduction_states_at_300_K_per_cm3": 1.3e+21, "conduction_bottom_at": "Γ", "distance_to_the_next_conduction_band_of_its_spin_eV": 0.0, "distance_to_the_conduction_bottom_of_the_other_spin_eV": 0.28, "hole_mass_mₑ": 27, "hole_masses_by_direction_mₑ": {"along b": 12, "along c": 40, "along a": "over 50"}, "hole_density_of_states_mass_mₑ": 16, "effective_density_of_valence_states_at_300_K_per_cm3": 1.6e+21, "valence_top_at": "zone-boundary point k = (0, 0.5, 0)", "distance_to_the_next_valence_band_of_its_spin_eV": 0.0, "distance_to_the_valence_top_of_the_other_spin_eV": 1.47}, "ground_state": {"method": "r²SCAN", "program": "dft", "energy_above_hull_meV_per_atom": 0, "magnetic_order": "ferromagnetic", "kind_of_order_is_decided_in_this_method": false}, "notes_on_the_results": {"notes": ["Electrons, whose edge lies at Γ: 51 mₑ along c, 62 along a and 75 along b, with a harmonic mean of 61. Their density-of-states mass, that of one band with both spins which would hold as many carriers as all their valleys do, is 14.2 mₑ. At the edge's own wavevector, the next band of its spin lies 0.05 eV higher. Among the states within 0.1 eV of the edge, that vertical distance falls to zero. The other spin's edge lies about 0.28 eV higher.", "Holes, whose edge lies at the zone-boundary point k = (0, 0.5, 0): 12.4 mₑ along b, 40.3 along c and 130 along a, with a harmonic mean of 26.5. Their density-of-states mass, that of one band with both spins which would hold as many carriers as all their valleys do, is 16.2 mₑ. Two bands of one spin meet at the edge. The other spin's edge lies about 1.47 eV lower.", "The gap of these bands, 1.78 eV, is well under HSE06's, 3.93, so their edges may be other states than the real ones, or have other shapes.", "The remaining notes are on the crystal's structure and ground state.", "The magnetic order is undecided, since the lowest states are too close to rank with confidence.", "The gap depends on the order: in r²SCAN and on the same k-points, another state, with opposed spins and no net moment, has a gap that is 0.13 eV wider."], "on_the_method": {"known_error": "We have no test on magnets or on bands as narrow as its electrons' and holes', whose masses depend strongly on the functional, and whose real carriers often hop as small polarons."}}, "run_times": {"this_property": ["r²SCAN single point with band energies, 4 runs (32 atoms, 120 k-points, spin-polarised): from 99 s (bands at 39 k-points) to 5.5 min (bands at 320 k-points) on 16 vCPUs (AMD EPYC), summing to 14 min.", "BoltzTraP2, band interpolation and Boltzmann transport (32 atoms, 28 bands, 125 irreducible k-points): 8 s on 4 vCPUs (Intel Xeon).", "Together these used 3.7 vCPU-hours."]}}